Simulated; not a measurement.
{"formula": "RaZn2As2", "space_group": "I4/mmm", "property": "electric field gradients and quadrupole couplings", "method": {"name": "r²SCAN", "program": "dft", "known_error": "In our tests on 74 crystals, 83 quadrupole couplings of various elements lay typically 10% from the measured ones, and within 25% four times in five, though small ones can be far off."}, "notes": ["The gradients are for atoms at rest. Vzz is the tensor's principal value of largest size. A coupling is the size of eQVzz/h, for the isotope's tabulated quadrupole moment Q (Stone, IAEA, INDC(NDS)-0833, 2021).", "We haven't compared a gradient at Ra with measurement, so the known error doesn't cover it.", "The values leave out spin–orbit coupling.", "The remaining notes are on the crystal's structure and ground state.", "Nearly all the compounds of Ra from which the hull is built are copies of like elements' compounds, so a missing competing phase is likelier than usual."], "caution": "The crystal's structure or ground state is in some doubt; see the notes after the results.", "values": {"sites": {"Ra": {"Vzz_1e21_V_per_m2": -6.36, "asymmetry": 0.0}, "Zn": {"Vzz_1e21_V_per_m2": -0.36, "asymmetry": 0.0, "isotope": "67Zn", "quadrupole_coupling_size_MHz": 1.06, "highest_NQR_line_MHz": 0.319}, "As": {"Vzz_1e21_V_per_m2": -0.85, "asymmetry": 0.0, "Vzz_axis": "along c", "isotope": "75As", "quadrupole_coupling_size_MHz": 6.41, "highest_NQR_line_MHz": 3.21}}}, "structure": {"cell": {"a": 4.159, "c": 13.859}, "sites": [["Ra", "2a", 0, 0, 0], ["Zn", "4d", 0, 0.5, 0.25], ["As", "4e", 0, 0, 0.3583]], "relaxed_in": "r²SCAN", "starting_structure": "a guess, made by putting other elements into another crystal's structure, with its cell estimated from like compounds, by learned potentials and a fit to DFT's volumes"}, "ground_state": {"method": "r²SCAN", "program": "dft", "energy_above_hull_meV_per_atom": 7, "magnetic_order": "none"}, "notes_on_the_results": {"notes": ["By Löwdin's projections, As's p orbital along the axis of Vzz holds 1.49 electrons, and the two across it 1.47 each on average. These counts move charge from anions to cations, so they compare only between sites with like neighbours, and to about 0.03 electron. In our tests an imbalance of under 0.2 electron followed the gradient poorly.", "The remaining notes are on the crystal's structure and ground state.", "The crystal lies 7 meV per atom above another structure of this formula, one built by analogy with a form of BaZn₂As₂, in space group Pnma.", "In r²SCAN, a gap as narrow as this crystal's is often half the real one, or less."]}, "run_times": {"this_property": ["r²SCAN single point with electric field gradients (5 atoms, 400 k-points): 15 s on 4 vCPUs (Intel Xeon).", "r²SCAN single point (5 atoms, 400 k-points): 18 s on 4 vCPUs (Intel Xeon).", "Together these used 2.2 vCPU-minutes."]}}